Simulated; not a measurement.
{"formula": "Dy3TaO7", "space_group": "C222_1", "property": "lattice thermal conductivity", "of": {"temperature_K": 600}, "method": {"name": "the phonons' Boltzmann equation with three-phonon, four-phonon and isotope scattering, and wave-like tunnelling between branches, on forces from r²SCAN", "program": "Our DFT code, phono3py 4.13 and FourPhonon 1.3, with our own scripts for the force constants", "known_error": "In our tests near 300 K, some in PBEsol, crystals that were too anharmonic for this method or had imaginary modes came out at 0.3 to 4 times the measured value."}, "notes": ["The crystal is taken as perfectly ordered, and any mixing of its elements on one kind of site, as in a solid solution, would usually lower the conductivity, and greatly if their masses differ widely.", "An element's sites are numbered in the order in which the structure lists them.", "Wavevectors q are in the reciprocal axes of the conventional cell. After ≡ comes the shortest equivalent one.", "Our tests of these vibrations against measurement had no crystal with a partly filled 4f shell in the core.", "The values leave out spin–orbit coupling.", "The remaining notes are on the crystal's structure and ground state.", "Dy is calculated as trivalent, with its 4f electrons held in the core, so their moment and levels are left out. Its PAW file is pslibrary's, regenerated with an added f projector that was set by agreement with VASP.", "The gap in r²SCAN is usually too narrow, but the 4f levels that are left out, above all Pr's and Tb's, can really lie inside a wide gap, and make the real one narrower still.", "The ground state's values with spin–orbit coupling are our DFT code's without it, plus the changes that VASP finds in r²SCAN, since our DFT code can't add it with our PAW files that hold 4f electrons in the core."], "caution": "Some of these results are doubtful; see the notes after them.", "values": {"conductivity_W_per_m_K": null}, "structure": {"cell": {"a": 7.511, "b": 10.474, "c": 7.414}, "sites": [["Dy", "4a", 0.0349, 0, 0], ["Dy", "8c", 0.2322, 0.2681, 0.7589], ["Ta", "4a", 0.5019, 0, 0], ["O", "4b", 0, 0.1292, 0.25], ["O", "4b", 0, 0.5685, 0.25], ["O", "4b", 0, 0.861, 0.25], ["O", "8c", 0.1791, 0.3714, 0.0441], ["O", "8c", 0.2054, 0.3773, 0.4759]], "relaxed_in": "r²SCAN", "starting_structure": "a calculated one from the Materials Project"}, "ground_state": {"method": "r²SCAN", "program": "our DFT code", "energy_above_hull_meV_per_atom": 0, "magnetic_order_without_4f_moments": "none"}, "notes_on_the_results": {"notes": ["The conductivity isn't settled, since at 600 K the calculated widths of its phonons are on average 8.3% of their frequencies, and we trust this perturbation theory only up to 8%. The fitted force constants give no imaginary phonon.", "The solution itself came to 1.66 W/(m K), as a mean over directions. That and the figures below may be far off, and count as no values. In our tests, crystals that were too anharmonic mostly came out at 0.4 to 0.9 times their measured conductivities, but CuI at 4 times. The force constants were fitted to the forces in 70 randomly displaced supercells, with Born charges found by perturbation theory in our DFT code with r²SCAN.", "By direction, the solution came to 1.36 W/(m K) along a, 1.53 along b and 2.08 along c.", "The heat capacity is 2.92 MJ/(m³ K). In displacements as large as classical thermal motion's, the cubic forces are 20% of the harmonic ones. The strongest bonds set that figure, which says little of a loosely held atom. Over all the modes, most of which carry little heat, the phonons' widths are on average 8.3% of their frequencies. Four-phonon collisions make 27% of the scattering of those that carry the heat.", "Half of the heat is carried by phonons below 52 cm⁻¹, and nine tenths below 312, in a spectrum that reaches 890 and whose widest gap runs from 737 to 793. Half is carried by free paths of over 9.9 nm, in modes that hold 0.38% of the heat capacity. Half is carried by phonons that are faster than 2.6 km/s, and half by those that live longer than 3.3 ps. These medians follow whichever modes still carry the heat, so more scattering can raise them.", "By frequency, in steps of 100 cm⁻¹ from zero, the shares of the heat are 73, 15, 2, 3, 2 and 2%, with 4% above 600. By branch, counted from the lowest at each wavevector, the first 6 carry 19, 35, 13, 2, 1 and 1%, and the other 60 together 29%.", "These are the 8 modes with the largest shares of the heat on this mesh of 250 wavevectors, each with its number of equivalent wavevectors, its frequency, speed and lifetime, and their joint share: branch 1 at q = (0, 0, 1/5), ×2, 29 cm⁻¹, 3.1 km/s, 26 ps, 6.8%; branch 2 at q = (0, 1/5, 1/5), ×4, 35 cm⁻¹, 2.9 km/s, 16 ps, 5.8%; branch 3 at q = (0, 0, 1/5), ×2, 53 cm⁻¹, 5.5 km/s, 5.7 ps, 5.0%; branch 2 at q = (1/5, 0, 0), ×2, 28 cm⁻¹, 3.0 km/s, 20 ps, 4.9%; branch 2 at q = (0, 1/5, 0), ×2, 22 cm⁻¹, 3.4 km/s, 22 ps, 4.3%; branch 2 at q = (1/5, 1/5, 0), ×4, 35 cm⁻¹, 2.8 km/s, 11 ps, 3.7%; branch 2 at q = (0, 0, 1/5), ×2, 30 cm⁻¹, 3.3 km/s, 12 ps, 3.7%; branch 1 at q = (0, 1/5, 1/5), ×4, 33 cm⁻¹, 2.6 km/s, 10 ps, 3.1%. The modes nearest Γ also stand for the longer waves that the mesh misses, so their shares, and those of the lowest frequencies, depend on the mesh. The four-phonon rates are sampled at random, so the lifetime and share of a mode that is scattered mostly that way can be far off.", "It would be 26% higher without four-phonon scattering, the same with one isotope of each element, and the same by relaxation times. Tunnelling between modes gives 49% of it, or 0.82 W/(m K), which is left out of the shares of the heat above. Our own correction for the longest sound waves, which phono3py's mesh samples poorly, gives 10% of the conductivity. In grains of 100 nm, whose walls scatter every phonon, it is 1.51 W/(m K), or 91% as much. That includes 0.82 W/(m K) of tunnelling, which was calculated again with the walls' scattering added to the modes' widths. Of the heat in those grains, tunnelling aside, half is carried below 57 cm⁻¹ and nine tenths below 376, and the lowest three branches carry 59%. With tunnelling, the conductivity within such a grain is 1.28 W/(m K) along a, 1.42 along b and 1.83 along c. Tunnelling isn't calculated again for the mean values without four-phonon scattering and with one isotope of each element, but is held at 0.82 W/(m K).", "By the fitted force constants, the lowest optical mode at Γ is 71 cm⁻¹, with 76% of its kinetic energy on Dy (63% on Dy1 and 13% on Dy2) and 17% on O (15% on O4); and the lowest mode of the waves that double the cell, at the zone-boundary point q = (1, 0, 0) ≡ (0, 1, 0), is 26 cm⁻¹, with 65% of its kinetic energy on Dy (35% on Dy2 and 30% on Dy1) and 34% on O (24% on O4). Under 40 cm⁻¹ the fit can be off by tens of cm⁻¹, and can hide a weak instability. A mode can be low because its atoms are heavy, so these shares needn't show which atom is held most loosely.", "At 600 K its phonons are strongly damped. Heat then also shifts their frequencies, which is left out, and can change the value by a third or more. The 4f levels of Dy, which scatter phonons and hold heat in a real crystal, are left out.", "A separate calculation of its harmonic spectrum, by frozen waves, found no imaginary mode at its own wavevectors."]}, "run_times": {"this_property": ["Drawing of randomly displaced supercells: 2 s on 4 vCPUs (AMD EPYC).", "Our DFT code, r²SCAN single point, 64 runs: from 10 s (66 atoms, 2×2×2 k-mesh) to 34 s (110 atoms, 2×2×2 k-mesh) on 16 vCPUs, summing to 19 min.", "Our DFT code, r²SCAN single point, 10 runs (66 atoms, 4 k-points): 15 to 20 s each on 4 vCPUs (AMD EPYC), summing to 3.0 min.", "Our DFT code, r²SCAN DFPT permittivity and Born charges with their ground state (22 atoms, 36 k-points, 144-point k-mesh for the field's response in a reduced basis): 6.7 min on 4 vCPUs (Intel Xeon 6975P-C).", "phono3py and FourPhonon, phonon Boltzmann transport with three-phonon scattering and randomly sampled four-phonon processes, after a fit of force constants to given forces (22 atoms, 250 three-phonon q-points): 5.8 min on 16 vCPUs (Intel Xeon).", "Together these used 7.3 vCPU-hours."]}}